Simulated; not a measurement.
{"formula": "K2GaCl4F", "space_group": "P4/mmm", "property": "refractive index and optical absorption", "method": {"name": "r²SCAN+rVV10 by independent particles, moved to HSE06's gap, without excitons, local fields, phonons or spin–orbit coupling", "program": "dft", "known_error": "In our tests on 54 crystals with direct gaps over 1.2 eV, it missed the refractive index measured below the gap by 3% on average, while Abbe numbers were about a quarter too high, and absorption near the edge was often only half the measured."}, "notes": ["The onsets rest on HSE06's gap, which is too narrow in such halides, and leave out excitons, which lower a real edge and so take back part of that error. In our tests on five, that gap lay from 1.5 eV under the measured edge of absorption to 0.3 above it.", "The remaining notes are on the crystal's structure and ground state.", "The gap of a halide in r²SCAN+rVV10 is typically 25 to 35% too narrow, by our tests."], "values": {"refractive_index_at_long_wavelengths": 1.63, "electronic_permittivity": 2.65, "refractive_index_at_589_nm": 1.65, "refractive_index_at_589_nm_by_polarisation": {"across c": 1.67, "along c": 1.59}, "birefringence_at_long_wavelengths": 0.074, "birefringence_at_589_nm": 0.081, "abbe_number": 49, "onset_of_direct_absorption_at_1_per_μm_eV": 5.37, "onset_above_band_gap_eV": 0.57, "onset_of_direct_absorption_at_10_per_μm_eV": 6.95, "direct_absorption_at_589_nm_per_μm": 0, "efficiency_of_an_ideal_solar_cell_0.5_μm_thick_by_direct_absorption_percent": 0.0}, "structure": {"cell": {"a": 7.043, "c": 3.965}, "sites": [["K", "2e", 0, 0.5, 0.5], ["Ga", "1a", 0, 0, 0], ["Cl", "4j", 0.2347, 0.2347, 0], ["F", "1b", 0, 0, 0.5]], "relaxed_in": "r²SCAN+rVV10", "starting_structure": "a calculated one, made by putting other elements into a structure from the Materials Project or the Crystallography Open Database and relaxing it with the learned potential PET-OMat"}, "ground_state": {"method": "r²SCAN+rVV10", "program": "dft", "energy_above_hull_meV_per_atom": 10, "magnetic_order": "none"}, "notes_on_the_results": {"notes": ["Every transition is moved up by 0.93 eV, which makes the least direct gap 4.95 eV, as in HSE06. The band gap in HSE06 is 4.81 eV, and without phonons nothing is absorbed between the two.", "The transition across r²SCAN+rVV10's least direct gap, at Γ, is forbidden or nearly so: its Kane energy 2|p|²/m is under 0.01 eV. The first transition at that point whose mean Kane energy is 1 eV or more lies 0.40 eV higher.", "Direct absorption that is under 1 per μm, but can still matter in a thick piece, begins at the least direct gap of 4.95 eV.", "Some polarisation reaches 1 per μm at 5.36 eV, and at 5.60 eV all of them do, a spread of 0.24 eV. By axis, it is first reached at 5.36 eV across c and 5.60 eV along c.", "Up to 12 eV, the mean ε₂, smoothed by 0.1 eV, has peaks of 0.96 at 7.6 eV and 4.3 at 11.0 eV."]}, "run_times": {"this_property": ["HSE06 single point with band energies (8 atoms, 45 k-points, bands at 3 k-points): 6 s on 16 vCPUs (AMD EPYC).", "r²SCAN+rVV10 single point with independent-particle optics (8 atoms, 80 k-points, 20-point k-mesh for the optics, 70 bands, k·p interpolation between the k-points): 51 s on 4 vCPUs (Intel Xeon).", "r²SCAN+rVV10 single point with independent-particle optics (8 atoms, 80 k-points, 1 k-point for the optics, 19 empty bands): 16 s on 4 vCPUs (Intel Xeon).", "Together these used 6.1 vCPU-minutes."]}}